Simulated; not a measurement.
{"formula": "MgZr2Nb", "space_group": "C2/m", "property": "orbital make-up of the electronic states", "method": {"name": "r²SCAN, with Löwdin's projections of the states", "program": "our DFT code", "known_error": "In our tests on 61 crystals, our DFT code and VASP agreed within 0.05 eV on a centre and 1 point on a share nine times in ten, but another choice of orbitals often changes a share by 10 to 60% of itself, and typically moves a centre by 0.1 eV, or by 0.3 for an early metal's d and 0.7 for a metal's p."}, "notes": ["Our DFT code projects the states on free atoms' orbitals, made orthogonal by Löwdin's method, and our own script averages over energy, so counts and shares are approximate.", "A shell's centre is the mean energy of the middle 80% of its filled states, over all its element's atoms, and its marks are the means around their 10% and 90% points. Its count includes its share of the bonds, so a formally empty shell has one too.", "Energies are from the Fermi level, and states are counted down to −17 eV. A shell may have gaps between its marks, so its centre is a mean and needn't be a level. Weight in a distant band can pull a mark far out, and the centre too.", "Densities of states are of both spins, and are converged to about 5%, except beside narrow peaks and in dips. Those at the Fermi level are averaged over about 0.1 eV, so beside a steep edge they take in its tail.", "The rest of the states lies in shells that aren't named, such as most elements' outer s, or in no orbital, as between the atoms. Most metals' empty p shells aren't projected on, so their neighbours' counts and shares take in part of that weight."], "structure": {"cell": {"a": 4.761, "b": 3.744, "c": 9.792, "beta": 94.85}, "sites": [["Mg", "2a", 0, 0, 0], ["Zr", "4i", 0.4671, 0, 0.7282], ["Nb", "2c", 0, 0, 0.5]], "relaxed_in": "r²SCAN", "starting_structure": "a calculated one from the Alexandria database"}, "values": {"filled_shells": {"Zr 4d": {"electrons_per_atom": 3.2, "centre_eV": -1.47, "lower_mark_eV": -2.9, "upper_mark_eV": -0.3}, "Nb 4d": {"electrons_per_atom": 4.3, "centre_eV": -1.71, "lower_mark_eV": -2.9, "upper_mark_eV": -0.5}}, "states_at_the_fermi_level_per_eV_per_atom": 0.88, "mean_states_per_eV_per_atom_in_ranges_from_the_fermi_level": {"−1.5 to 0 eV": 1.04, "−0.3 to 0 eV": 0.83, "0 to 0.3 eV": 0.95, "0 to 1.5 eV": 0.9}, "shares_at_the_fermi_level_percent": {"Zr 4d": 57, "Nb 4d": 20, "the rest": 23}, "states_at_the_fermi_level_per_eV_per_atom_of_its_element": {"Zr 4d": 1.0, "Nb 4d": 0.71}}, "ground_state": {"method": "r²SCAN", "program": "our DFT code", "energy_above_hull_meV_per_atom": 77, "magnetic_order": "none"}, "notes_on_the_results": {"notes": ["Within 1.5 eV of the Fermi level the density of states, per eV and atom and averaged over about 0.1 eV, is highest (1.62) at −0.55 eV. It stays above half of that from −1.08 to −0.38 eV. Within 1.5 eV of the Fermi level it is lowest (0.67) at +1.10 eV."]}, "run_times": {"this_property": ["Our DFT code, r²SCAN single point with density of states (4 atoms, 576 k-points, 3,388-point k-mesh for the density of states): 14 s on 16 vCPUs (Intel Xeon)."]}}